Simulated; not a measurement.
{"formula": "TaSn2", "space_group": "Fddd", "property": "surface energy and work function", "of": {"face": "(0 1 1)", "termination": "Sn, with Ta at 0.40 Å beneath it as cut"}, "method": {"name": "r²SCAN on a slab", "program": "dft", "known_error": "In our r²SCAN tests, work functions were 0.2 eV too low on average and up to 0.7 (37 faces of 16 crystals), and five elements' mean surface energies within 21% of measurement; compounds' are untested."}, "notes": ["The surface stress is rough: in our test on one face of a metal, it went from 0.8 to 1.9 N/m with the mesh and the thickness.", "The cut breaks 29.3 Sn–Sn (3.13 to 3.64 Å), 13.0 Ta–Sn (2.94 to 2.96 Å) and 3.3 Ta–Ta (2.84 Å) bonds per nm², for the two new faces together.", "The slab is bare and stoichiometric. A learned potential (PET-OMat) chose its cut and starting positions, from which r²SCAN relaxed it. A reconstruction may have been missed, and no other thickness was tried.", "The values leave out spin–orbit coupling.", "The remaining notes are on the crystal's structure and ground state.", "r²SCAN puts grey tin, the reference for Sn, about 0.1 eV per atom too far below white tin, the metal (against the real difference in Mehl et al., arXiv:2010.07168). So a metal's formation energy can be about 0.1 eV too high for each Sn atom, as our fit to measured intermetallics also finds, with a wide scatter. That changes its energy above the hull only where elemental Sn is a competing phase."], "values": {"surface_energy_J_per_m2": 1.15, "work_function_eV": 4.2, "tensile_surface_stress_averaged_over_directions_N_per_m": 1.4, "outer_atoms_move_out_from_slab_middle_A": {"Sn": -0.07}}, "structure": {"origin_choice": 2, "cell": {"a": 5.68, "b": 9.809, "c": 19.26}, "sites": [["Ta", "16g", 0.125, 0.125, 0.2526], ["Sn", "16f", 0.125, 0.2928, 0.125], ["Sn", "16g", 0.125, 0.125, 0.5436]], "relaxed_in": "r²SCAN", "starting_structure": "a measured one from the Crystallography Open Database", "slab": {"atoms": 36, "thickness_A": 13.1, "surface_cell": {"a": 5.68, "b": 10.81, "gamma": 90.0}}}, "ground_state": {"method": "r²SCAN", "program": "dft", "energy_above_hull_meV_per_atom": 47, "magnetic_order": "none"}, "notes_on_the_results": {"notes": ["Another cut of this face gives 1.11 J/m²."]}, "run_times": {"this_property": ["The learned potential PET-OMat, first guess at the structure, which DFT may not use (12 atoms): 10 s on 4 vCPUs (AMD EPYC).", "The learned potential PET-OMat, screening and relaxations of candidate slabs, 3 runs (at most 112 atoms): from 32 s (1 face) to 3.0 min (14 faces) on 16 vCPUs, summing to 5.3 min.", "r²SCAN relaxation in a fixed cell, 6 runs (cell with vacuum): from 3.1 min (36 atoms, 28 k-points, 5 steps) to 15 min (36 atoms, 28 k-points, 6 steps) on 16 vCPUs, summing to 47 min.", "r²SCAN single point, 9 runs: from 37 s (12 atoms, 750 k-points) to 7.2 min (36 atoms, 60 k-points, cell with vacuum) on 16 vCPUs, summing to 17 min.", "Together these used 18 vCPU-hours.", "These runs were for 6 cuts of its faces together."]}}